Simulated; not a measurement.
{"formula": "BaTbMn2O5", "space_group": "P4/nmm", "property": "magnetic moments under pressure", "method": {"name": "r²SCAN+U (U = 1.7 eV on Mn), from cells of slightly less and more volume with the shape and atoms relaxed, at 0 K", "program": "our DFT code", "known_error": "In our tests of r²SCAN on three strongly magnetic metals, the net moment's fall with pressure was within 12% of the measured one in two of them, but three times too small in YFe₂, and in 29 crystals whose d ln m/d ln V was 1 or more, another meta-GGA found no magnetic order in half, and typically differed by a factor of two in the rest; none of those tests used our PAW files with 4f in the core."}, "notes": ["The remaining notes are on the crystal's structure and ground state.", "Tb is calculated as trivalent, with its 4f electrons held in the core, so their moment and levels are left out. Its PAW file is pslibrary's, regenerated with an added f projector that was set by agreement with VASP.", "r²SCAN+U can choose the wrong magnetic order, or give one to a crystal that really has none."], "caution": "Some of these results are doubtful; see the notes after them.", "structure": {"origin_choice": 2, "cell": {"a": 5.571, "c": 7.615}, "sites": [["Ba", "2a", 0.75, 0.25, 0], ["Tb", "2b", 0.75, 0.25, 0.5], ["Mn", "2c", 0.25, 0.25, 0.2602], ["Mn", "2c", 0.25, 0.25, 0.7259], ["O", "2c", 0.25, 0.25, 0.9953], ["O", "8j", 0.0063, 0.0063, 0.685]], "relaxed_in": "r²SCAN+U (U = 1.7 eV on Mn)", "starting_structure": "a calculated one from the Materials Project"}, "values": {"log_moment_slope_with_log_volume": null, "hydrostatic_bulk_modulus_GPa": 123}, "ground_state": {"method": "r²SCAN+U", "program": "our DFT code", "energy_above_hull_meV_per_atom": 0, "magnetic_order_without_4f_moments": "antiferromagnetic", "kind_of_order_is_decided_in_this_method": false}, "notes_on_the_results": {"notes": ["With 2% less and more volume (steps of 0.02 in ln V), and the shape and atoms relaxed, in the same magnetic order, the pressure changes by +2.66 and −2.25 GPa, which is a bulk modulus of 123 GPa. Each 1% of volume changes a by 0.21% and c by 0.58%.", "The integral of the spin density's size, which is 1.00 μB per atom, changes by −0.45% when squeezed and by −0.15% when stretched. Those make no single slope, as where the spin state changes. The squeezed side alone gives a d ln m/d ln V of 0.23 and the stretched side −0.08, and neither counts as a result.", "The remaining notes are on the crystal's structure and ground state.", "The Mn ions lie on a symmetry axis and, by a rough count from the net moment, may have their d level partly filled, and no run started from a Jahn–Teller distortion that alternates from ion to ion. So r²SCAN+U could have missed a gap that needs such a distortion, or an order of the orbitals or charges.", "The crystal comes out as a metal with its U, which suits insulators: a U favours moments, and an order of charges or orbitals that would open a gap can be missed."]}, "run_times": {"this_property": ["Our DFT code, r²SCAN+U relaxation in a fixed cell, 5 runs (18 atoms, 392 k-points, spin-polarised): from 76 s (5 steps) to 1.8 min (6 steps) on 16 vCPUs (AMD EPYC), summing to 7.5 min."]}}